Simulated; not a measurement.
{"formula": "Rb6RuF12", "space_group": "R-3", "property": "Mössbauer parameters", "of": {"nucleus": "99Ru"}, "method": {"name": "r²SCAN", "program": "dft", "known_error": "In our tests its isomer shifts missed 11 measured ones by 0.06 mm/s on average, of a range of 1.9."}, "notes": ["The parameters are for atoms at rest. Velocities are for the γ ray of 89.4 keV. The coupling is eQVzz, for the excited level's tabulated quadrupole moment Q of +231 mb (Stone, IAEA, INDC(NDS)-0833, 2021).", "The hyperfine field rests on the calculated magnetic order, leaves out its orbital and dipolar parts, which can be as large, and isn't given as a value. In our tests on two oxides, with parallel spins, it was 0.9 and 2.9 times the measured one.", "The isomer shift is against Ru metal, from the density at the nucleus by a straight line that is fitted to the measured shifts of 11 sites. Four of those are complex ions, which we calculated in salts of our own choice. We haven't compared this nucleus's calculated couplings with measured ones.", "The gradients are those of the magnetic state, whose order, uneven filling of the orbitals or slight distortion can give a site a gradient or an asymmetry that the structure's symmetry forbids.", "The gradient at Ru depends on how its open d shell is filled, which spin–orbit coupling, left out here, can change. In our tests on four salts of Fe with nearly degenerate d orbitals, the splittings were mostly 1.6 to 3 times too large.", "The remaining notes are on the crystal's structure and ground state.", "r²SCAN can choose the wrong magnetic order, or give one to a crystal that really has none."], "caution": "The crystal's structure or ground state is in some doubt; see the notes after the results.", "values": {"sites": {"Ru": {"isomer_shift_mm_per_s": 0.08, "quadrupole_coupling_mm_per_s": 0.04, "Vzz_1e21_V_per_m2": 0.51, "asymmetry": 0, "Vzz_axis": "along c", "contact_hyperfine_field_T": null}}}, "structure": {"cell": {"a": 12.033, "c": 11.03}, "sites": [["Rb", "18f", 0.0272, 0.2352, 0.6441], ["Ru", "3a", 0, 0, 0], ["F", "18f", 0.0208, 0.2266, 0.3962], ["F", "18f", 0.0204, 0.1366, 0.9031]], "relaxed_in": "r²SCAN", "starting_structure": "a calculated one from the Alexandria database"}, "ground_state": {"method": "r²SCAN", "program": "dft", "energy_above_hull_meV_per_atom": 70, "magnetic_order": "ferromagnetic", "kind_of_order_is_decided_in_this_method": false}, "notes_on_the_results": {"notes": ["At Ru the calculation gives a contact hyperfine field of −57.2 T, counted as positive along the crystal's net spin moment.", "By Löwdin's projections, Ru's d orbitals hold 5.56 electrons, and dxy + dx²−y² − (dxz + dyz)/2 − dz² is −0.01, with z along the axis of Vzz. These counts move charge from anions to cations, so they compare only between sites with like neighbours, and to about 0.03 electron. A positive imbalance makes Vzz more positive, but uneven p orbitals, which aren't counted, often outweigh it.", "The remaining notes are on the crystal's structure and ground state.", "The magnetic order is undecided, since the lowest states are too close to rank with confidence.", "The Ru ions lie on a symmetry axis and, by a rough count from the net moment, may have their d level partly filled. Uniform strains that split it led to no clearly lower state, but no run started from a Jahn–Teller distortion that alternates from ion to ion. So r²SCAN could have missed a gap that needs such a distortion, or an order of the orbitals or charges.", "Without a U, the gap in r²SCAN of a compound with moments on an open d shell can be several times too narrow.", "The ground state leaves out spin–orbit coupling, which is strong on Ru, and can change or remove the moments, and with them the order and any gap."]}, "run_times": {"this_property": ["r²SCAN single point with electric field gradients, 2 runs (19 atoms, spin-polarised): 49 s (176 k-points) and 2.2 min (8×8×8 k-mesh) on 16 vCPUs (Intel Xeon).", "r²SCAN single point (19 atoms, 224 k-points, spin-polarised): 37 s on 16 vCPUs (AMD EPYC).", "Together these used 59 vCPU-minutes."]}}